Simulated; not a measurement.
{"series": "Ions by the loss of H from GeHₙCl, in the gas", "what_changes": "the number of H ligands, n", "about": "These values are gathered from the members' own records, and the series may have further members that aren't given here. A pair of members is compared in the methods that have both. The methods disagree on it if two put it in opposite orders, each by more than any stated margin, and it's otherwise too close to tell if one is within that margin. Signs are counted likewise. A percentage is null where the mean size is within the margin. Agreement between methods doesn't show that they're right.", "quantities": [{"quantity": "the threshold at 0 K of dissociative attachment, with the electron on what is lost, in eV", "methods_and_checks": ["A threshold is the least energy that an electron has to bring for the parts at rest, with no barrier or resonance calculated, and a negative one means that the step gives out energy. Single points in PySCF, in a triple-zeta basis with diffuse functions (quadruple zeta for CCSD(T)), on ωB97X-D3(BJ) structures, with a shared spin–orbit shift and, unless the value is vertical, zero-point energy. A member may never have been made. Each ion has the lowest form that any start reached. Other isomers weren't searched for, and may lie lower. Thresholds of attachment aren't checked against measurements."], "members": [{"member": "e⁻ + GeHCl → GeCl + H⁻", "ωB97M-V": 2.01, "PBE0-D3(BJ)": 2.09, "r²SCAN-D4": 2.04, "B2GP-PLYP-D3(BJ)": 2.19, "CCSD(T)": 2.08}, {"member": "e⁻ + GeH2Cl → GeHCl + H⁻", "ωB97M-V": 1.08, "PBE0-D3(BJ)": 1.33, "r²SCAN-D4": 1.36, "B2GP-PLYP-D3(BJ)": 1.36, "CCSD(T)": 1.19}, {"member": "e⁻ + GeH3Cl → GeH2Cl + H⁻", "ωB97M-V": 2.72, "PBE0-D3(BJ)": 2.79, "r²SCAN-D4": 2.7, "B2GP-PLYP-D3(BJ)": 2.94, "CCSD(T)": 2.84}], "agreement": {"margin": 0.05, "all methods": {"on_each_member's_sign": {"agree": 3, "disagree": 0}, "on_each_pair's_order": {"agree": 3, "disagree": 0}}, "PBE0-D3(BJ) against ωB97M-V": {"on_each_member's_sign": {"agree": 3, "disagree": 0}, "on_each_pair's_order": {"agree": 3, "disagree": 0}, "mean_difference": 0.133, "mean_absolute_difference_as_percent_of_the_mean_size": 6.9, "mean_absolute_difference_in_changes_between_members_as_percent_of_their_mean_size": 11.0}, "r²SCAN-D4 against ωB97M-V": {"on_each_member's_sign": {"agree": 3, "disagree": 0}, "on_each_pair's_order": {"agree": 3, "disagree": 0}, "mean_difference": 0.0967, "mean_absolute_difference_as_percent_of_the_mean_size": 5.7, "mean_absolute_difference_in_changes_between_members_as_percent_of_their_mean_size": 18.3}, "B2GP-PLYP-D3(BJ) against ωB97M-V": {"on_each_member's_sign": {"agree": 3, "disagree": 0}, "on_each_pair's_order": {"agree": 3, "disagree": 0}, "mean_difference": 0.227, "mean_absolute_difference_as_percent_of_the_mean_size": 11.7, "mean_absolute_difference_in_changes_between_members_as_percent_of_their_mean_size": 6.1}, "CCSD(T) against ωB97M-V": {"on_each_member's_sign": {"agree": 3, "disagree": 0}, "on_each_pair's_order": {"agree": 3, "disagree": 0}, "mean_difference": 0.1, "mean_absolute_difference_as_percent_of_the_mean_size": 5.2, "mean_absolute_difference_in_changes_between_members_as_percent_of_their_mean_size": 3.0}}}, {"quantity": "the threshold at 0 K of dissociative ionisation, in eV", "methods_and_checks": ["A threshold is the least energy that an electron has to bring for the parts at rest, with no barrier or resonance calculated, and a negative one means that the step gives out energy. Single points in PySCF, in a triple-zeta basis with diffuse functions (quadruple zeta for CCSD(T)), on ωB97X-D3(BJ) structures, with a shared spin–orbit shift and, unless the value is vertical, zero-point energy. A member may never have been made. Each ion has the lowest form that any start reached. Other isomers weren't searched for, and may lie lower. The check that follows covers only the members that are marked as within it. On 16 measured thresholds of dissociative ionisation (of halomethanes, three hydrides and three carbonyls), ωB97M-V is off by a mean of 0.25 eV (2.1%), which passes the limit of 3% that was set beforehand, as do its trends."], "members": [{"member": "e⁻ + GeHCl → GeCl⁺ + H + 2 e⁻", "ωB97M-V": 10.08, "PBE0-D3(BJ)": 10.1, "r²SCAN-D4": 10.19, "B2GP-PLYP-D3(BJ)": 10.04, "CCSD(T)": 10.17}, {"member": "e⁻ + GeH2Cl → GeHCl⁺ + H + 2 e⁻", "ωB97M-V": 11.21, "PBE0-D3(BJ)": 11.2, "r²SCAN-D4": 11.28, "B2GP-PLYP-D3(BJ)": 11.18, "CCSD(T)": 11.34}, {"member": "e⁻ + GeH3Cl → GeH2Cl⁺ + H + 2 e⁻", "ωB97M-V": 11.42, "PBE0-D3(BJ)": 11.39, "r²SCAN-D4": 11.49, "B2GP-PLYP-D3(BJ)": 11.39, "CCSD(T)": 11.53}], "agreement": {"margin": 0.05, "all methods": {"on_each_member's_sign": {"agree": 3, "disagree": 0}, "on_each_pair's_order": {"agree": 3, "disagree": 0}}, "PBE0-D3(BJ) against ωB97M-V": {"on_each_member's_sign": {"agree": 3, "disagree": 0}, "on_each_pair's_order": {"agree": 3, "disagree": 0}, "mean_difference": -0.00667, "mean_absolute_difference_as_percent_of_the_mean_size": 0.2, "mean_absolute_difference_in_changes_between_members_as_percent_of_their_mean_size": 3.7}, "r²SCAN-D4 against ωB97M-V": {"on_each_member's_sign": {"agree": 3, "disagree": 0}, "on_each_pair's_order": {"agree": 3, "disagree": 0}, "mean_difference": 0.0833, "mean_absolute_difference_as_percent_of_the_mean_size": 0.8, "mean_absolute_difference_in_changes_between_members_as_percent_of_their_mean_size": 3.0}, "B2GP-PLYP-D3(BJ) against ωB97M-V": {"on_each_member's_sign": {"agree": 3, "disagree": 0}, "on_each_pair's_order": {"agree": 3, "disagree": 0}, "mean_difference": -0.0333, "mean_absolute_difference_as_percent_of_the_mean_size": 0.3, "mean_absolute_difference_in_changes_between_members_as_percent_of_their_mean_size": 0.7}, "CCSD(T) against ωB97M-V": {"on_each_member's_sign": {"agree": 3, "disagree": 0}, "on_each_pair's_order": {"agree": 3, "disagree": 0}, "mean_difference": 0.11, "mean_absolute_difference_as_percent_of_the_mean_size": 1.0, "mean_absolute_difference_in_changes_between_members_as_percent_of_their_mean_size": 3.0}}}, {"quantity": "the threshold at 0 K of dissociative attachment, with the electron on what remains, in eV", "methods_and_checks": ["A threshold is the least energy that an electron has to bring for the parts at rest, with no barrier or resonance calculated, and a negative one means that the step gives out energy. Single points in PySCF, in a triple-zeta basis with diffuse functions (quadruple zeta for CCSD(T)), on ωB97X-D3(BJ) structures, with a shared spin–orbit shift and, unless the value is vertical, zero-point energy. A member may never have been made. Each ion has the lowest form that any start reached. Other isomers weren't searched for, and may lie lower. Thresholds of attachment aren't checked against measurements."], "members": [{"member": "e⁻ + GeHCl → GeCl⁻ + H", "ωB97M-V": 1.55, "PBE0-D3(BJ)": 1.35, "r²SCAN-D4": 1.32, "B2GP-PLYP-D3(BJ)": 1.46, "CCSD(T)": 1.5}, {"member": "e⁻ + GeH2Cl → GeHCl⁻ + H", "ωB97M-V": 0.6, "PBE0-D3(BJ)": 0.57, "r²SCAN-D4": 0.61, "B2GP-PLYP-D3(BJ)": 0.61, "CCSD(T)": 0.63}, {"member": "e⁻ + GeH3Cl → GeH2Cl⁻ + H", "ωB97M-V": 1.14, "PBE0-D3(BJ)": 1.14, "r²SCAN-D4": 1.15, "B2GP-PLYP-D3(BJ)": 1.21, "CCSD(T)": 1.24}], "agreement": {"margin": 0.05, "all methods": {"on_each_member's_sign": {"agree": 3, "disagree": 0}, "on_each_pair's_order": {"agree": 3, "disagree": 0}}, "PBE0-D3(BJ) against ωB97M-V": {"on_each_member's_sign": {"agree": 3, "disagree": 0}, "on_each_pair's_order": {"agree": 3, "disagree": 0}, "mean_difference": -0.0767, "mean_absolute_difference_as_percent_of_the_mean_size": 7.0, "mean_absolute_difference_in_changes_between_members_as_percent_of_their_mean_size": 21.1}, "r²SCAN-D4 against ωB97M-V": {"on_each_member's_sign": {"agree": 3, "disagree": 0}, "on_each_pair's_order": {"agree": 3, "disagree": 0}, "mean_difference": -0.07, "mean_absolute_difference_as_percent_of_the_mean_size": 7.6, "mean_absolute_difference_in_changes_between_members_as_percent_of_their_mean_size": 25.3}, "B2GP-PLYP-D3(BJ) against ωB97M-V": {"on_each_member's_sign": {"agree": 3, "disagree": 0}, "on_each_pair's_order": {"agree": 3, "disagree": 0}, "mean_difference": -0.00333, "mean_absolute_difference_as_percent_of_the_mean_size": 5.2, "mean_absolute_difference_in_changes_between_members_as_percent_of_their_mean_size": 16.8}, "CCSD(T) against ωB97M-V": {"on_each_member's_sign": {"agree": 3, "disagree": 0}, "on_each_pair's_order": {"agree": 3, "disagree": 0}, "mean_difference": 0.0267, "mean_absolute_difference_as_percent_of_the_mean_size": 5.5, "mean_absolute_difference_in_changes_between_members_as_percent_of_their_mean_size": 15.8}}}]}